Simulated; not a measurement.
{"formula": "Sr2YFe2GaO7", "space_group": "Cc", "property": "magnetic ordering temperature, exchange couplings and magnons", "method": {"name": "r²SCAN linear response, with a classical Monte Carlo", "program": "The DFT code and UppASD 6.0.2"}, "notes": ["These values belong to the calculated collinear order, which may well not be the real one, and another order would have others.", "The spins are turned slightly, with all the electrons free to relax, and the energy is mapped on E = −Σ J e·e over pairs of unit vectors, so a positive J favours parallel spins.", "The response leaves out the U with which the crystal was relaxed.", "The model leaves out anisotropy, which can hold a collinear order against a small gain.", "The Curie–Weiss temperature is much rougher than an ordering temperature, and can have the wrong sign where couplings compete.", "A coupling's neighbours are the number of such pairs that an atom of its first site has, on average.", "With the same couplings, quantum spins S would have mean-field and Curie–Weiss temperatures (S + 1)/S times as large as these classical ones.", "An element's sites are numbered as they come in the structure.", "The remaining notes are on the crystal's structure and ground state.", "In our tests on oxides, the gap in r²SCAN with a U missed measured ones by 0.5 eV on average, and was about as often too wide as too narrow.", "r²SCAN+U can choose the wrong magnetic order, or give one to a crystal that really has none."], "caution": "The crystal's structure or ground state is in some doubt; see the notes after the results.", "structure": {"cell": {"a": 22.639, "b": 5.846, "c": 5.566, "beta": 101.95}, "sites": [["Sr", "4a", 0, 0.2157, 0], ["Sr", "4a", 0.1926, 0.2241, 0.1622], ["Y", "4a", 0.3453, 0.2898, 0.3293], ["Fe", "4a", 0.2658, 0.2416, 0.7376], ["Fe", "4a", 0.4265, 0.224, 0.933], ["Ga", "4a", 0.0956, 0.3244, 0.5621], ["O", "4a", 0.0232, 0.189, 0.5641], ["O", "4a", 0.0959, 0.3953, 0.2305], ["O", "4a", 0.1678, 0.1876, 0.6875], ["O", "4a", 0.2788, 0.4519, 0.0165], ["O", "4a", 0.2801, 0.0577, 0.4656], ["O", "4a", 0.4086, 0.4404, 0.6599], ["O", "4a", 0.4174, 0.0665, 0.2325]], "relaxed_in": "r²SCAN+U (U = 2.5 eV on Fe)", "starting_structure": "a calculated one from the Materials Project"}, "values": {"neel_temperature_K": null, "mean_field_temperature_K": null, "curie_weiss_temperature_K": -220, "model_keeps_the_order": false, "magnon_bandwidth_meV": null, "mean_spins_with_what_they_induce_μB": {"Fe1": 3.87, "Fe2": 3.88}, "chief_couplings": [{"pair": "Fe1–Fe2", "distance_Å": 3.58, "neighbours": 1, "spins": "opposed", "J_meV": 3.0}, {"pair": "Fe1–Fe2", "distance_Å": 7.52, "neighbours": 1, "spins": "opposed", "J_meV": -2.0}, {"pair": "Fe2–Fe2", "distance_Å": 3.82, "neighbours": 2, "spins": "opposed", "J_meV": -25.0}, {"pair": "Fe2–Fe2", "distance_Å": 4.26, "neighbours": 2, "spins": "opposed", "J_meV": -8.5}, {"pair": "Fe1–Fe1", "distance_Å": 3.97, "neighbours": 2, "spins": "opposed", "J_meV": -12.9}, {"pair": "Fe1–Fe1", "distance_Å": 4.11, "neighbours": 2, "spins": "opposed", "J_meV": -10.0}]}, "ground_state": {"method": "r²SCAN+U", "program": "dft", "energy_above_hull_meV_per_atom": 59, "magnetic_order": "antiferromagnetic"}, "notes_on_the_results": {"notes": ["In this calculation it is an insulator.", "All of one atom's couplings add up to: Fe1 +42.8, Fe2 +65.0 meV. In such a sum each counts as positive where it favours this order. The model fades them out between 7 and 14 Å, and each sum is of the faded ones, though the chief couplings are given whole. In the model, parallel spins lie 55 meV per spin above this order, with the structure held.", "Cooled in UppASD, the model ends in another collinear order, 5.0 meV per spin below this order. That gain is 15.6% of the cooled state's energy. In that state the Fe1–Fe2 pairs at 3.58 Å that are opposed in this order have a mean cosine of +1.00, and the Fe1–Fe2 pairs at 5.11 Å that are parallel in this order have a mean cosine of −1.00.", "In a classical Monte Carlo (UppASD) the cooled state orders at 155 K, against 271 K in mean field. Since that state isn't the collinear order that was calculated, neither of its temperatures is given as a value.", "The response is on a k-mesh of 36 points, with a smearing of 0.05 eV.", "For Cr, Mn, Fe and Ni, r²SCAN's couplings are usually too strong (judging by Alaei et al., arXiv:2504.15764). Classical spins order too low, which partly hides that in the temperature.", "The remaining notes are on the crystal's structure and ground state.", "The crystal's relaxation moved far from the starting structure.", "The lowest calculated mixture of competing phases rests on the fitted energy of Fe, with which that metal's compounds are usually off by 0.1 eV for each of its atoms, and seldom by over 0.3. Alloys and other metal-rich compounds of Fe are left out in r²SCAN+U, and one of them might lower the mixture."]}, "run_times": {"this_property": ["r²SCAN single point (52 atoms, 24 k-points, spin-polarised, light settings): 83 s on 16 vCPUs (AMD EPYC).", "r²SCAN single point with exchange couplings (52 atoms, 36 k-points, spin-polarised): 7.9 min on 16 vCPUs (Intel Xeon).", "UppASD, classical Heisenberg Monte Carlo temperature scan with the model's ground state (8 spins and 504 couplings per cell, supercells of some thousands of spins): 5.4 min on 2 vCPUs (AMD EPYC).", "Together these used 2.7 vCPU-hours."]}}